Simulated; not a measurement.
{"material": "amorphous Al₀.₇B₀.₃O₁.₂₉N₀.₁₄ on GaN", "family": "amorphous insulators on GaN and silicon carbide", "design": {"channel": "GaN", "host": "Al", "guest": "B", "share": 0.3, "nitrogen": 0.1}, "what": "one periodic stack of amorphous Al₀.₇B₀.₃O₁.₂₉N₀.₁₄ and GaN(0001), with two interfaces", "formula": "Al40Ga120B17H18N129O81", "method": "Quenched from the melt with the learned potential PET-MAD, and partly relaxed in r²SCAN with the channel's inner planes held. The barriers use this stack's line-up, HSE06 edges for the channel, and dielectric-dependent PBE0 edges for the vibrating glass. The channel is two mirrored halves, whose backs are capped with hydrogen and face each other across a gap.", "check_against_measurements": {"summary": "Barriers for holes were compared with 18 photoemission values from three groups, mostly of simple oxides on GaN. A change of insulator within one group's values was 0.63 eV off, against 1.03 eV for predicting no change, but among the metal oxides alone it was hardly better than predicting no change. Barriers for electrons failed the same check (1.6 eV off, no better than no change), and oxynitrides, the interface's own dipole and the other properties are unchecked.", "properties": {"barrier for holes": {"bar": "missed, with an error in a change of 0.63 eV, where 0.5 was allowed and predicting no change gives 1.03", "least_change_taken_as_resolved": "0.65 eV"}}, "failed": {"barrier for electrons": "an error in a change of 1.63 eV, against a bar of 0.50 and 1.60 for predicting no change"}}, "known_limit": "Against 12 measured cases on GaN and SiC, ten of this method's conduction edges were within about 0.8 eV, as often high as low. MgO's was about 3 eV too low, and that of an oxide of Al and Ti 1.5 eV too high. So a change in the barrier for electrons between insulators was no better than predicting none.", "caveats": ["By our own rule, a cell is partly crystallised if its cations' strongest Bragg peak is over half a perfect crystal's. Glassy ones have 0.15 to 0.4 of it, and some lie between.", "The hybrid's gaps of these glasses can miss those of real films by about 2 eV either way. Silica's is 9.9 eV against a measured 8.9 (Afanas'ev and Stesmans, 2000), and MgO's barriers on GaN are 2.3 eV for holes and 0.1 for electrons, against a measured 1.2 and 2.8 (Supardan and colleagues, 2019)."], "against_photoemission": "This very pair wasn't compared. In the check's Al₂O₃ on GaN, the insulator's conduction edge over the channel's valence edge is 0.13 eV above the median of 3 series of measurements (whose values span 0.8 eV), and the barrier for holes is within 0.1 eV of the median of 2 series of measurements (whose values span 0.8 eV). Nitrogen moves the valence edge, and this design may miss by another amount.", "quench_ps": 13.8, "partly_crystallised": false, "strongest_bragg_peak_of_the_cations": 0.122, "barriers_ev": {"electrons": 3.243, "holes": 0.925}, "r2scan_gap_at_one_k_point_ev": 0.911, "largest_force_left_ev_angstrom": 0.042, "structure_from_learned_potential": {"lattice_angstrom": [[9.567, 5.524, 0.0], [-9.567, 5.524, 0.0], [0.0, 0.0, 47.739]], "sites_fractional": [["Ga", 0.9977, 0.5046, 0.5901], ["Ga", 0.1755, 0.8402, 0.5905], ["Ga", 0.0034, 0.0023, 0.5851], ["Ga", 0.1747, 0.3389, 0.5878], ["Ga", 0.3328, 0.672, 0.5866], ["Ga", 0.3373, 0.1738, 0.5884], ["Ga", 0.5096, 0.5116, 0.5858], ["Ga", 0.669, 0.8348, 0.5831], ["Ga", 0.5011, 0.0019, 0.585], ["Ga", 0.6689, 0.336, 0.5865], ["Ga", 0.8459, 0.6712, 0.5885], ["Ga", 0.8296, 0.1689, 0.5872], ["N", 0.1655, 0.6689, 0.5749], ["N", 0.3368, 0.0079, 0.574], ["N", 0.1686, 0.1719, 0.5741], ["N", 0.3377, 0.5063, 0.5743], ["N", 0.5007, 0.8334, 0.5729], ["N", 0.502, 0.341, 0.5744], ["N", 0.6784, 0.6716, 0.5732], ["N", 0.8366, 0.0055, 0.5736], ["N", 0.6677, 0.1672, 0.5723], ["N", 0.8352, 0.5016, 0.5735], ["N", 0.0097, 0.8397, 0.5737], ["N", 0.0035, 0.3372, 0.5772], ["Ga", 0.1654, 0.6672, 0.534], ["Ga", 0.3324, 0.0005, 0.5335], ["Ga", 0.1675, 0.1676, 0.5332], ["Ga", 0.3338, 0.5009, 0.5331], ["Ga", 0.4993, 0.8331, 0.5323], ["Ga", 0.5002, 0.3337, 0.5334], ["Ga", 0.6691, 0.6665, 0.5326], ["Ga", 0.8345, 0.0016, 0.5326], ["Ga", 0.6668, 0.1668, 0.5324], ["Ga", 0.8339, 0.5004, 0.5334], ["Ga", 0.0015, 0.8333, 0.5334], ["Ga", 0.0006, 0.3347, 0.5343], ["N", 0.0, 0.5, 0.5199], ["N", 0.1667, 0.8333, 0.5199], ["N", 0.0, 0.0, 0.5199], ["N", 0.1667, 0.3333, 0.5199], ["N", 0.3333, 0.6667, 0.5199], ["N", 0.3333, 0.1667, 0.5199], ["N", 0.5, 0.5, 0.5199], ["N", 0.6667, 0.8333, 0.5199], ["N", 0.5, 0.0, 0.5199], ["N", 0.6667, 0.3333, 0.5199], ["N", 0.8333, 0.6667, 0.5199], ["N", 0.8333, 0.1667, 0.5199], ["Ga", 0.0, 0.5, 0.4789], ["Ga", 0.1667, 0.8333, 0.4789], ["Ga", 0.0, 0.0, 0.4789], ["Ga", 0.1667, 0.3333, 0.4789], ["Ga", 0.3333, 0.6667, 0.4789], ["Ga", 0.3333, 0.1667, 0.4789], ["Ga", 0.5, 0.5, 0.4789], ["Ga", 0.6667, 0.8333, 0.4789], ["Ga", 0.5, 0.0, 0.4789], ["Ga", 0.6667, 0.3333, 0.4789], ["Ga", 0.8333, 0.6667, 0.4789], ["Ga", 0.8333, 0.1667, 0.4789], ["N", 0.1667, 0.6667, 0.4655], ["N", 0.3333, 1.0, 0.4655], ["N", 0.1667, 0.1667, 0.4655], ["N", 0.3333, 0.5, 0.4655], ["N", 0.5, 0.8333, 0.4655], ["N", 0.5, 0.3333, 0.4655], ["N", 0.6667, 0.6667, 0.4655], ["N", 0.8333, 1.0, 0.4655], ["N", 0.6667, 0.1667, 0.4655], ["N", 0.8333, 0.5, 0.4655], ["N", 0.0, 0.8333, 0.4655], ["N", 1.0, 0.3333, 0.4655], ["Ga", 0.1667, 0.6667, 0.4245], ["Ga", 0.3333, 1.0, 0.4245], ["Ga", 0.1667, 0.1667, 0.4245], ["Ga", 0.3333, 0.5, 0.4245], ["Ga", 0.5, 0.8333, 0.4245], ["Ga", 0.5, 0.3333, 0.4245], ["Ga", 0.6667, 0.6667, 0.4245], ["Ga", 0.8333, 1.0, 0.4245], ["Ga", 0.6667, 0.1667, 0.4245], ["Ga", 0.8333, 0.5, 0.4245], ["Ga", 0.0, 0.8333, 0.4245], ["Ga", 1.0, 0.3333, 0.4245], ["N", 0.0, 0.5, 0.4111], ["N", 0.1667, 0.8333, 0.4111], ["N", 0.0, 0.0, 0.4111], ["N", 0.1667, 0.3333, 0.4111], ["N", 0.3333, 0.6667, 0.4111], ["N", 0.3333, 0.1667, 0.4111], ["N", 0.5, 0.5, 0.4111], ["N", 0.6667, 0.8333, 0.4111], ["N", 0.5, 0.0, 0.4111], ["N", 0.6667, 0.3333, 0.4111], ["N", 0.8333, 0.6667, 0.4111], ["N", 0.8333, 0.1667, 0.4111], ["Ga", 0.0, 0.5, 0.3701], ["Ga", 0.1667, 0.8333, 0.3701], ["Ga", 0.0, 0.0, 0.3701], ["Ga", 0.1667, 0.3333, 0.3701], ["Ga", 0.3333, 0.6667, 0.3701], ["Ga", 0.3333, 0.1667, 0.3701], ["Ga", 0.5, 0.5, 0.3701], ["Ga", 0.6667, 0.8333, 0.3701], ["Ga", 0.5, 0.0, 0.3701], ["Ga", 0.6667, 0.3333, 0.3701], ["Ga", 0.8333, 0.6667, 0.3701], ["Ga", 0.8333, 0.1667, 0.3701], ["N", 0.1667, 0.6667, 0.3567], ["N", 0.3333, 1.0, 0.3567], ["N", 0.1667, 0.1667, 0.3567], ["N", 0.3333, 0.5, 0.3567], ["N", 0.5, 0.8333, 0.3567], ["N", 0.5, 0.3333, 0.3567], ["N", 0.6667, 0.6667, 0.3567], ["N", 0.8333, 1.0, 0.3567], ["N", 0.6667, 0.1667, 0.3567], ["N", 0.8333, 0.5, 0.3567], ["N", 0.0, 0.8333, 0.3567], ["N", 1.0, 0.3333, 0.3567], ["H", 0.3333, 1.0, 0.3353], ["H", 0.1667, 0.1667, 0.3353], ["H", 0.3333, 0.5, 0.3353], ["H", 0.5, 0.8333, 0.3353], ["H", 0.6667, 0.6667, 0.3353], ["H", 0.6667, 0.1667, 0.3353], ["H", 0.8333, 0.5, 0.3353], ["H", 0.0, 0.8333, 0.3353], ["H", 1.0, 0.3333, 0.3353], ["Ga", 0.0127, 0.5046, 0.003], ["Ga", 0.1577, 0.8229, 0.9999], ["Ga", 0.0021, 0.0006, 0.0003], ["Ga", 0.1622, 0.334, 0.001], ["Ga", 0.3534, 0.6761, 0.9936], ["Ga", 0.3374, 0.1781, 0.0016], ["Ga", 0.5034, 0.523, 0.0007], ["Ga", 0.6553, 0.8163, 0.999], ["Ga", 0.4981, 0.0027, 0.0059], ["Ga", 0.6693, 0.3377, 0.9995], ["Ga", 0.832, 0.6703, 0.9998], ["Ga", 0.8335, 0.1737, 1.0], ["N", 0.1794, 0.6734, 0.0141], ["N", 0.3285, 0.0016, 0.0111], ["N", 0.1659, 0.1676, 0.0142], ["N", 0.3264, 0.5009, 0.013], ["N", 0.5024, 0.8399, 0.0136], ["N", 0.5057, 0.3471, 0.0128], ["N", 0.6755, 0.6694, 0.017], ["N", 0.8281, 0.998, 0.0092], ["N", 0.6662, 0.1688, 0.0141], ["N", 0.8392, 0.5041, 0.0117], ["N", 0.9989, 0.8346, 0.014], ["N", 0.9962, 0.3297, 0.0155], ["Ga", 0.1701, 0.6682, 0.0541], ["Ga", 0.3308, 0.9994, 0.0545], ["Ga", 0.1661, 0.167, 0.0547], ["Ga", 0.3321, 0.5009, 0.0538], ["Ga", 0.4991, 0.8313, 0.0546], ["Ga", 0.5017, 0.3367, 0.0541], ["Ga", 0.668, 0.6667, 0.056], ["Ga", 0.832, 0.9989, 0.0532], ["Ga", 0.6681, 0.1681, 0.0553], ["Ga", 0.8343, 0.5014, 0.0538], ["Ga", 0.9993, 0.8328, 0.0545], ["Ga", 1.0, 0.3329, 0.0554], ["N", 0.0, 0.5, 0.0678], ["N", 0.1667, 0.8333, 0.0678], ["N", 0.0, 0.0, 0.0678], ["N", 0.1667, 0.3333, 0.0678], ["N", 0.3333, 0.6667, 0.0678], ["N", 0.3333, 0.1667, 0.0678], ["N", 0.5, 0.5, 0.0678], ["N", 0.6667, 0.8333, 0.0678], ["N", 0.5, 0.0, 0.0678], ["N", 0.6667, 0.3333, 0.0678], ["N", 0.8333, 0.6667, 0.0678], ["N", 0.8333, 0.1667, 0.0678], ["Ga", 0.0, 0.5, 0.1088], ["Ga", 0.1667, 0.8333, 0.1088], ["Ga", 0.0, 0.0, 0.1088], ["Ga", 0.1667, 0.3333, 0.1088], ["Ga", 0.3333, 0.6667, 0.1088], ["Ga", 0.3333, 0.1667, 0.1088], ["Ga", 0.5, 0.5, 0.1088], ["Ga", 0.6667, 0.8333, 0.1088], ["Ga", 0.5, 0.0, 0.1088], ["Ga", 0.6667, 0.3333, 0.1088], ["Ga", 0.8333, 0.6667, 0.1088], ["Ga", 0.8333, 0.1667, 0.1088], ["N", 0.1667, 0.6667, 0.1222], ["N", 0.3333, 1.0, 0.1222], ["N", 0.1667, 0.1667, 0.1222], ["N", 0.3333, 0.5, 0.1222], ["N", 0.5, 0.8333, 0.1222], ["N", 0.5, 0.3333, 0.1222], ["N", 0.6667, 0.6667, 0.1222], ["N", 0.8333, 1.0, 0.1222], ["N", 0.6667, 0.1667, 0.1222], ["N", 0.8333, 0.5, 0.1222], ["N", 0.0, 0.8333, 0.1222], ["N", 1.0, 0.3333, 0.1222], ["Ga", 0.1667, 0.6667, 0.1632], ["Ga", 0.3333, 1.0, 0.1632], ["Ga", 0.1667, 0.1667, 0.1632], ["Ga", 0.3333, 0.5, 0.1632], ["Ga", 0.5, 0.8333, 0.1632], ["Ga", 0.5, 0.3333, 0.1632], ["Ga", 0.6667, 0.6667, 0.1632], ["Ga", 0.8333, 1.0, 0.1632], ["Ga", 0.6667, 0.1667, 0.1632], ["Ga", 0.8333, 0.5, 0.1632], ["Ga", 0.0, 0.8333, 0.1632], ["Ga", 1.0, 0.3333, 0.1632], ["N", 0.0, 0.5, 0.1766], ["N", 0.1667, 0.8333, 0.1766], ["N", 0.0, 0.0, 0.1766], ["N", 0.1667, 0.3333, 0.1766], ["N", 0.3333, 0.6667, 0.1766], ["N", 0.3333, 0.1667, 0.1766], ["N", 0.5, 0.5, 0.1766], ["N", 0.6667, 0.8333, 0.1766], ["N", 0.5, 0.0, 0.1766], ["N", 0.6667, 0.3333, 0.1766], ["N", 0.8333, 0.6667, 0.1766], ["N", 0.8333, 0.1667, 0.1766], ["Ga", 0.0, 0.5, 0.2176], ["Ga", 0.1667, 0.8333, 0.2176], ["Ga", 0.0, 0.0, 0.2176], ["Ga", 0.1667, 0.3333, 0.2176], ["Ga", 0.3333, 0.6667, 0.2176], ["Ga", 0.3333, 0.1667, 0.2176], ["Ga", 0.5, 0.5, 0.2176], ["Ga", 0.6667, 0.8333, 0.2176], ["Ga", 0.5, 0.0, 0.2176], ["Ga", 0.6667, 0.3333, 0.2176], ["Ga", 0.8333, 0.6667, 0.2176], ["Ga", 0.8333, 0.1667, 0.2176], ["N", 0.1667, 0.6667, 0.231], ["N", 0.3333, 1.0, 0.231], ["N", 0.1667, 0.1667, 0.231], ["N", 0.3333, 0.5, 0.231], ["N", 0.5, 0.8333, 0.231], ["N", 0.5, 0.3333, 0.231], ["N", 0.6667, 0.6667, 0.231], ["N", 0.8333, 1.0, 0.231], ["N", 0.6667, 0.1667, 0.231], ["N", 0.8333, 0.5, 0.231], ["N", 0.0, 0.8333, 0.231], ["N", 1.0, 0.3333, 0.231], ["H", 0.3333, 1.0, 0.2524], ["H", 0.1667, 0.1667, 0.2524], ["H", 0.3333, 0.5, 0.2524], ["H", 0.5, 0.8333, 0.2524], ["H", 0.6667, 0.6667, 0.2524], ["H", 0.6667, 0.1667, 0.2524], ["H", 0.8333, 0.5, 0.2524], ["H", 0.0, 0.8333, 0.2524], ["H", 1.0, 0.3333, 0.2524], ["O", 0.545, 0.4823, 0.9313], ["O", 0.0652, 0.7556, 0.7222], ["Al", 0.0921, 0.224, 0.8265], ["Al", 0.9239, 0.7164, 0.694], ["Al", 0.3146, 0.5977, 0.7025], ["O", 0.9736, 0.5061, 0.6288], ["O", 0.0848, 0.7743, 0.8063], ["Al", 0.8764, 0.3527, 0.7442], ["O", 0.9452, 0.1877, 0.8092], ["Al", 0.8784, 0.0369, 0.79], ["O", 0.2365, 0.7855, 0.9185], ["O", 0.7754, 0.3204, 0.773], ["O", 0.3315, 0.6768, 0.6264], ["Al", 0.0344, 0.4931, 0.8822], ["N", 0.3807, 0.1477, 0.845], ["B", 0.7298, 0.2498, 0.9486], ["N", 0.6945, 0.8079, 0.8648], ["O", 0.2415, 0.9675, 0.8749], ["Al", 0.3549, 0.6812, 0.7681], ["O", 0.5459, 0.1404, 0.6695], ["Al", 0.5043, 0.3143, 0.9451], ["O", 0.1076, 0.1701, 0.8608], ["Al", 0.5025, 0.4082, 0.8952], ["O", 0.5136, 0.7422, 0.7077], ["Al", 0.9765, 0.8232, 0.9465], ["B", 0.659, 0.3305, 0.7744], ["O", 0.4924, 0.4271, 0.8181], ["N", 0.6458, 0.2977, 0.961], ["N", 0.5264, 0.6682, 0.9726], ["O", 0.0698, 0.7493, 0.9643], ["O", 0.9792, 0.983, 0.6247], ["N", 0.7032, 0.3876, 0.8426], ["B", 0.5264, 0.859, 0.6933], ["O", 0.3637, 0.5232, 0.7718], ["O", 0.7323, 0.0053, 0.7684], ["O", 0.8182, 0.1905, 0.7269], ["O", 0.9985, 0.3064, 0.6883], ["Al", 0.3502, 0.8458, 0.6419], ["O", 0.6672, 0.7132, 0.6636], ["Al", 0.9597, 0.449, 0.6824], ["B", 0.9288, 0.5927, 0.6395], ["B", 0.2116, 0.8274, 0.7944], ["O", 0.7633, 0.0061, 0.8951], ["Al", 0.1583, 0.2808, 0.891], ["O", 0.6259, 0.3312, 0.7025], ["B", 0.7146, 0.8684, 0.8941], ["Al", 0.1269, 0.8056, 0.8918], ["B", 0.7802, 0.3455, 0.8566], ["O", 0.0455, 0.9969, 0.9618], ["B", 0.7191, 0.523, 0.8524], ["O", 0.7061, 0.1932, 0.9213], ["O", 0.0112, 0.884, 0.6753], ["B", 0.382, 0.0558, 0.8652], ["B", 0.242, 0.2427, 0.6396], ["Al", 0.3719, 0.4188, 0.7438], ["O", 0.2355, 0.3981, 0.8228], ["O", 0.2888, 0.9779, 0.7887], ["O", 0.0047, 0.8182, 0.9122], ["O", 0.2356, 0.3644, 0.6274], ["O", 0.9547, 0.888, 0.7289], ["Al", 0.0237, 0.3561, 0.9439], ["O", 0.0549, 0.1303, 0.7173], ["O", 0.5234, 0.5837, 0.6241], ["B", 0.6405, 0.2542, 0.6832], ["O", 0.04, 0.503, 0.9203], ["O", 0.1611, 0.1174, 0.8128], ["Al", 0.8338, 0.1822, 0.8975], ["O", 0.55, 0.2345, 0.7924], ["O", 0.4892, 0.0454, 0.8771], ["Al", 0.5783, 0.6285, 0.6946], ["O", 0.7847, 0.1195, 0.6259], ["B", 0.5651, 0.7327, 0.8558], ["Al", 0.0845, 0.3136, 0.7196], ["Al", 0.1296, 0.6459, 0.9448], ["O", 0.4465, 0.9844, 0.9375], ["Al", 0.1794, 0.0583, 0.8486], ["Al", 0.8301, 0.9933, 0.6369], ["Al", 0.5216, 0.2916, 0.8265], ["O", 0.1215, 0.2864, 0.9631], ["O", 0.2115, 0.1991, 0.9146], ["O", 0.1745, 0.0, 0.7434], ["Al", 0.8334, 0.8251, 0.8397], ["O", 0.5, 0.9838, 0.6236], ["O", 0.2615, 0.4223, 0.7184], ["Al", 0.101, 0.6007, 0.7265], ["O", 0.752, 0.6349, 0.7059], ["Al", 0.6629, 0.4704, 0.7239], ["Al", 0.1714, 0.1677, 0.9484], ["Al", 0.5241, 0.1095, 0.9105], ["Al", 0.6335, 0.6623, 0.9433], ["O", 0.3155, 0.1971, 0.6255], ["Al", 0.0356, 0.858, 0.6386], ["O", 0.6896, 0.832, 0.6227], ["O", 0.0557, 0.4174, 0.7449], ["N", 0.1966, 0.8574, 0.63], ["O", 0.7814, 0.2853, 0.6749], ["O", 0.3574, 0.4017, 0.8799], ["B", 0.3442, 0.8512, 0.938], ["O", 0.2678, 0.7491, 0.7869], ["B", 0.0728, 0.8749, 0.733], ["O", 0.8132, 0.6467, 0.8387], ["O", 0.426, 0.8374, 0.6745], ["O", 0.555, 0.9736, 0.8022], ["N", 0.8641, 0.3224, 0.8725], ["B", 0.0292, 0.0307, 0.7387], ["O", 0.8037, 0.7113, 0.9612], ["O", 0.9998, 0.2515, 0.9131], ["Al", 0.8217, 0.156, 0.6899], ["O", 0.6434, 0.521, 0.8745], ["O", 0.0865, 0.5026, 0.9685], ["B", 0.6018, 0.9157, 0.7833], ["N", 0.891, 0.6849, 0.6265], ["O", 0.1446, 0.5722, 0.6914], ["O", 0.9326, 0.593, 0.6695], ["N", 0.0608, 0.6561, 0.8677], ["O", 0.3145, 0.7555, 0.9599], ["O", 0.5184, 0.0507, 0.7487], ["O", 0.6428, 0.4234, 0.7589], ["O", 0.3126, 0.2747, 0.7686], ["O", 0.3424, 0.2194, 0.9635], ["Al", 0.3545, 0.5393, 0.6401], ["O", 0.0124, 0.8881, 0.8483], ["B", 0.6308, 0.7051, 0.6373], ["Al", 0.3577, 0.4054, 0.7977], ["O", 0.8152, 0.8845, 0.8083], ["O", 0.1591, 0.4398, 0.8748], ["Al", 0.0359, 0.0574, 0.6817], ["O", 0.5157, 0.4955, 0.7216], ["O", 0.8456, 0.2502, 0.9618], ["O", 0.6425, 0.987, 0.7013], ["O", 0.1732, 0.1883, 0.6636], ["O", 0.2806, 0.6718, 0.7347], ["Al", 0.2024, 0.0881, 0.7786], ["Al", 0.3093, 0.4854, 0.8548], ["O", 0.4936, 0.2527, 0.9104], ["O", 0.6619, 0.3012, 0.6226], ["O", 0.4387, 0.6594, 0.8483], ["O", 0.0207, 0.0654, 0.766], ["Al", 0.4755, 0.0513, 0.7834], ["O", 0.6763, 0.782, 0.9164], ["O", 0.9085, 0.4874, 0.719], ["Al", 0.66, 0.0428, 0.738], ["Al", 0.6317, 0.1489, 0.6379], ["Al", 0.0071, 0.7239, 0.8391], ["O", 0.8705, 0.0399, 0.6723], ["O", 0.5319, 0.7913, 0.7711], ["O", 0.3952, 0.5504, 0.6747]]}, "structure_after_r2scan": {"lattice_angstrom": [[9.567, 5.524, 0.0], [-9.567, 5.524, 0.0], [0.0, 0.0, 47.739]], "sites_fractional": [["Ga", 0.9936, 0.4992, 0.5901], ["Ga", 0.172, 0.8354, 0.5909], ["Ga", 0.9994, 0.9963, 0.5855], ["Ga", 0.1698, 0.3328, 0.5877], ["Ga", 0.3286, 0.6664, 0.5868], ["Ga", 0.333, 0.169, 0.5889], ["Ga", 0.5052, 0.5064, 0.586], ["Ga", 0.6643, 0.8289, 0.5836], ["Ga", 0.4983, 0.9976, 0.5859], ["Ga", 0.6645, 0.33, 0.5871], ["Ga", 0.8413, 0.6648, 0.5885], ["Ga", 0.8256, 0.1635, 0.5877], ["N", 0.1617, 0.6639, 0.5749], ["N", 0.3343, 0.004, 0.5745], ["N", 0.1642, 0.1663, 0.5741], ["N", 0.3334, 0.5009, 0.5743], ["N", 0.497, 0.8289, 0.5732], ["N", 0.4979, 0.3362, 0.5747], ["N", 0.6739, 0.6667, 0.5733], ["N", 0.8325, 0.9997, 0.5738], ["N", 0.6645, 0.1622, 0.5726], ["N", 0.8307, 0.4954, 0.5735], ["N", 0.0057, 0.8342, 0.5738], ["N", 0.9994, 0.3321, 0.5771], ["Ga", 0.1649, 0.6666, 0.534], ["Ga", 0.3324, 0.0003, 0.5338], ["Ga", 0.1668, 0.1668, 0.5333], ["Ga", 0.3332, 0.5004, 0.5332], ["Ga", 0.4989, 0.8329, 0.5326], ["Ga", 0.4997, 0.3331, 0.5337], ["Ga", 0.6686, 0.6659, 0.5328], ["Ga", 0.834, 0.001, 0.5329], ["Ga", 0.6663, 0.1662, 0.5327], ["Ga", 0.8332, 0.4996, 0.5335], ["Ga", 0.0013, 0.8328, 0.5336], ["Ga", 0.9999, 0.334, 0.5344], ["N", 0.0, 0.5, 0.5199], ["N", 0.1667, 0.8333, 0.5199], ["N", 0.0, 0.0, 0.5199], ["N", 0.1667, 0.3333, 0.5199], ["N", 0.3333, 0.6667, 0.5199], ["N", 0.3333, 0.1667, 0.5199], ["N", 0.5, 0.5, 0.5199], ["N", 0.6667, 0.8333, 0.5199], ["N", 0.5, 0.0, 0.5199], ["N", 0.6667, 0.3333, 0.5199], ["N", 0.8333, 0.6667, 0.5199], ["N", 0.8333, 0.1667, 0.5199], ["Ga", 0.0, 0.5, 0.4789], ["Ga", 0.1667, 0.8333, 0.4789], ["Ga", 0.0, 0.0, 0.4789], ["Ga", 0.1667, 0.3333, 0.4789], ["Ga", 0.3333, 0.6667, 0.4789], ["Ga", 0.3333, 0.1667, 0.4789], ["Ga", 0.5, 0.5, 0.4789], ["Ga", 0.6667, 0.8333, 0.4789], ["Ga", 0.5, 0.0, 0.4789], ["Ga", 0.6667, 0.3333, 0.4789], ["Ga", 0.8333, 0.6667, 0.4789], ["Ga", 0.8333, 0.1667, 0.4789], ["N", 0.1667, 0.6667, 0.4655], ["N", 0.3333, 1.0, 0.4655], ["N", 0.1667, 0.1667, 0.4655], ["N", 0.3333, 0.5, 0.4655], ["N", 0.5, 0.8333, 0.4655], ["N", 0.5, 0.3333, 0.4655], ["N", 0.6667, 0.6667, 0.4655], ["N", 0.8333, 1.0, 0.4655], ["N", 0.6667, 0.1667, 0.4655], ["N", 0.8333, 0.5, 0.4655], ["N", 0.0, 0.8333, 0.4655], ["N", 1.0, 0.3333, 0.4655], ["Ga", 0.1667, 0.6667, 0.4245], ["Ga", 0.3333, 1.0, 0.4245], ["Ga", 0.1667, 0.1667, 0.4245], ["Ga", 0.3333, 0.5, 0.4245], ["Ga", 0.5, 0.8333, 0.4245], ["Ga", 0.5, 0.3333, 0.4245], ["Ga", 0.6667, 0.6667, 0.4245], ["Ga", 0.8333, 1.0, 0.4245], ["Ga", 0.6667, 0.1667, 0.4245], ["Ga", 0.8333, 0.5, 0.4245], ["Ga", 0.0, 0.8333, 0.4245], ["Ga", 1.0, 0.3333, 0.4245], ["N", 0.0, 0.5, 0.4111], ["N", 0.1667, 0.8333, 0.4111], ["N", 0.0, 0.0, 0.4111], ["N", 0.1667, 0.3333, 0.4111], ["N", 0.3333, 0.6667, 0.4111], ["N", 0.3333, 0.1667, 0.4111], ["N", 0.5, 0.5, 0.4111], ["N", 0.6667, 0.8333, 0.4111], ["N", 0.5, 0.0, 0.4111], ["N", 0.6667, 0.3333, 0.4111], ["N", 0.8333, 0.6667, 0.4111], ["N", 0.8333, 0.1667, 0.4111], ["Ga", 0.0, 0.5, 0.3701], ["Ga", 0.1667, 0.8333, 0.3701], ["Ga", 0.0, 0.0, 0.3701], ["Ga", 0.1667, 0.3333, 0.3701], ["Ga", 0.3333, 0.6667, 0.3701], ["Ga", 0.3333, 0.1667, 0.3701], ["Ga", 0.5, 0.5, 0.3701], ["Ga", 0.6667, 0.8333, 0.3701], ["Ga", 0.5, 0.0, 0.3701], ["Ga", 0.6667, 0.3333, 0.3701], ["Ga", 0.8333, 0.6667, 0.3701], ["Ga", 0.8333, 0.1667, 0.3701], ["N", 0.1667, 0.6667, 0.3567], ["N", 0.3333, 1.0, 0.3567], ["N", 0.1667, 0.1667, 0.3567], ["N", 0.3333, 0.5, 0.3567], ["N", 0.5, 0.8333, 0.3567], ["N", 0.5, 0.3333, 0.3567], ["N", 0.6667, 0.6667, 0.3567], ["N", 0.8333, 1.0, 0.3567], ["N", 0.6667, 0.1667, 0.3567], ["N", 0.8333, 0.5, 0.3567], ["N", 0.0, 0.8333, 0.3567], ["N", 1.0, 0.3333, 0.3567], ["H", 0.3333, 1.0, 0.3353], ["H", 0.1667, 0.1667, 0.3353], ["H", 0.3333, 0.5, 0.3353], ["H", 0.5, 0.8333, 0.3353], ["H", 0.6667, 0.6667, 0.3353], ["H", 0.6667, 0.1667, 0.3353], ["H", 0.8333, 0.5, 0.3353], ["H", 0.0, 0.8333, 0.3353], ["H", 1.0, 0.3333, 0.3353], ["Ga", 0.0132, 0.5033, 0.0027], ["Ga", 0.1575, 0.8207, 0.9999], ["Ga", 0.0023, 0.9989, 0.0001], ["Ga", 0.1621, 0.3324, 0.0009], ["Ga", 0.3535, 0.6734, 0.9935], ["Ga", 0.337, 0.1763, 0.0016], ["Ga", 0.5039, 0.5216, 0.0005], ["Ga", 0.6551, 0.8142, 0.9986], ["Ga", 0.4983, 0.0014, 0.0049], ["Ga", 0.6698, 0.3359, 0.9993], ["Ga", 0.8317, 0.6686, 0.9998], ["Ga", 0.8338, 0.1728, 0.9998], ["N", 0.1793, 0.6718, 0.0143], ["N", 0.3287, 0.0002, 0.0113], ["N", 0.1658, 0.1662, 0.0142], ["N", 0.3266, 0.4992, 0.013], ["N", 0.5024, 0.8385, 0.0134], ["N", 0.5059, 0.3456, 0.0127], ["N", 0.6758, 0.6685, 0.0171], ["N", 0.8286, 0.9971, 0.0092], ["N", 0.6663, 0.1671, 0.014], ["N", 0.8397, 0.5029, 0.0118], ["N", 0.9988, 0.8331, 0.014], ["N", 0.9967, 0.3285, 0.0155], ["Ga", 0.1699, 0.6679, 0.0541], ["Ga", 0.3309, 0.9992, 0.0543], ["Ga", 0.166, 0.1669, 0.0546], ["Ga", 0.3319, 0.5007, 0.0537], ["Ga", 0.4991, 0.8315, 0.0543], ["Ga", 0.5018, 0.3369, 0.0538], ["Ga", 0.668, 0.6667, 0.056], ["Ga", 0.8318, 0.9987, 0.0529], ["Ga", 0.6679, 0.1677, 0.055], ["Ga", 0.8344, 0.5014, 0.0536], ["Ga", 0.9991, 0.8326, 0.0544], ["Ga", 0.0, 0.3327, 0.0553], ["N", 0.0, 0.5, 0.0678], ["N", 0.1667, 0.8333, 0.0678], ["N", 0.0, 0.0, 0.0678], ["N", 0.1667, 0.3333, 0.0678], ["N", 0.3333, 0.6667, 0.0678], ["N", 0.3333, 0.1667, 0.0678], ["N", 0.5, 0.5, 0.0678], ["N", 0.6667, 0.8333, 0.0678], ["N", 0.5, 0.0, 0.0678], ["N", 0.6667, 0.3333, 0.0678], ["N", 0.8333, 0.6667, 0.0678], ["N", 0.8333, 0.1667, 0.0678], ["Ga", 0.0, 0.5, 0.1088], ["Ga", 0.1667, 0.8333, 0.1088], ["Ga", 0.0, 0.0, 0.1088], ["Ga", 0.1667, 0.3333, 0.1088], ["Ga", 0.3333, 0.6667, 0.1088], ["Ga", 0.3333, 0.1667, 0.1088], ["Ga", 0.5, 0.5, 0.1088], ["Ga", 0.6667, 0.8333, 0.1088], ["Ga", 0.5, 0.0, 0.1088], ["Ga", 0.6667, 0.3333, 0.1088], ["Ga", 0.8333, 0.6667, 0.1088], ["Ga", 0.8333, 0.1667, 0.1088], ["N", 0.1667, 0.6667, 0.1222], ["N", 0.3333, 1.0, 0.1222], ["N", 0.1667, 0.1667, 0.1222], ["N", 0.3333, 0.5, 0.1222], ["N", 0.5, 0.8333, 0.1222], ["N", 0.5, 0.3333, 0.1222], ["N", 0.6667, 0.6667, 0.1222], ["N", 0.8333, 1.0, 0.1222], ["N", 0.6667, 0.1667, 0.1222], ["N", 0.8333, 0.5, 0.1222], ["N", 0.0, 0.8333, 0.1222], ["N", 1.0, 0.3333, 0.1222], ["Ga", 0.1667, 0.6667, 0.1632], ["Ga", 0.3333, 1.0, 0.1632], ["Ga", 0.1667, 0.1667, 0.1632], ["Ga", 0.3333, 0.5, 0.1632], ["Ga", 0.5, 0.8333, 0.1632], ["Ga", 0.5, 0.3333, 0.1632], ["Ga", 0.6667, 0.6667, 0.1632], ["Ga", 0.8333, 1.0, 0.1632], ["Ga", 0.6667, 0.1667, 0.1632], ["Ga", 0.8333, 0.5, 0.1632], ["Ga", 0.0, 0.8333, 0.1632], ["Ga", 1.0, 0.3333, 0.1632], ["N", 0.0, 0.5, 0.1766], ["N", 0.1667, 0.8333, 0.1766], ["N", 0.0, 0.0, 0.1766], ["N", 0.1667, 0.3333, 0.1766], ["N", 0.3333, 0.6667, 0.1766], ["N", 0.3333, 0.1667, 0.1766], ["N", 0.5, 0.5, 0.1766], ["N", 0.6667, 0.8333, 0.1766], ["N", 0.5, 0.0, 0.1766], ["N", 0.6667, 0.3333, 0.1766], ["N", 0.8333, 0.6667, 0.1766], ["N", 0.8333, 0.1667, 0.1766], ["Ga", 0.0, 0.5, 0.2176], ["Ga", 0.1667, 0.8333, 0.2176], ["Ga", 0.0, 0.0, 0.2176], ["Ga", 0.1667, 0.3333, 0.2176], ["Ga", 0.3333, 0.6667, 0.2176], ["Ga", 0.3333, 0.1667, 0.2176], ["Ga", 0.5, 0.5, 0.2176], ["Ga", 0.6667, 0.8333, 0.2176], ["Ga", 0.5, 0.0, 0.2176], ["Ga", 0.6667, 0.3333, 0.2176], ["Ga", 0.8333, 0.6667, 0.2176], ["Ga", 0.8333, 0.1667, 0.2176], ["N", 0.1667, 0.6667, 0.231], ["N", 0.3333, 1.0, 0.231], ["N", 0.1667, 0.1667, 0.231], ["N", 0.3333, 0.5, 0.231], ["N", 0.5, 0.8333, 0.231], ["N", 0.5, 0.3333, 0.231], ["N", 0.6667, 0.6667, 0.231], ["N", 0.8333, 1.0, 0.231], ["N", 0.6667, 0.1667, 0.231], ["N", 0.8333, 0.5, 0.231], ["N", 0.0, 0.8333, 0.231], ["N", 1.0, 0.3333, 0.231], ["H", 0.3333, 1.0, 0.2524], ["H", 0.1667, 0.1667, 0.2524], ["H", 0.3333, 0.5, 0.2524], ["H", 0.5, 0.8333, 0.2524], ["H", 0.6667, 0.6667, 0.2524], ["H", 0.6667, 0.1667, 0.2524], ["H", 0.8333, 0.5, 0.2524], ["H", 0.0, 0.8333, 0.2524], ["H", 1.0, 0.3333, 0.2524], ["O", 0.541, 0.4751, 0.9315], ["O", 0.04, 0.7283, 0.7227], ["Al", 0.0826, 0.2063, 0.8262], ["Al", 0.9066, 0.6967, 0.6946], ["Al", 0.2946, 0.5739, 0.7027], ["O", 0.9587, 0.4906, 0.6284], ["O", 0.074, 0.7523, 0.8063], ["Al", 0.8574, 0.3312, 0.7443], ["O", 0.9324, 0.1669, 0.81], ["Al", 0.8638, 0.017, 0.7908], ["O", 0.2377, 0.7807, 0.9186], ["O", 0.762, 0.3008, 0.7737], ["O", 0.3232, 0.6664, 0.6264], ["Al", 0.0327, 0.4847, 0.8817], ["N", 0.3756, 0.1408, 0.8463], ["B", 0.7293, 0.2451, 0.9485], ["N", 0.689, 0.7987, 0.8651], ["O", 0.236, 0.9575, 0.8754], ["Al", 0.3392, 0.6568, 0.7681], ["O", 0.5134, 0.1204, 0.6693], ["Al", 0.5025, 0.3079, 0.945], ["O", 0.1019, 0.158, 0.8608], ["Al", 0.4977, 0.3983, 0.8951], ["O", 0.4955, 0.7211, 0.7083], ["Al", 0.9751, 0.8174, 0.9466], ["B", 0.6451, 0.3102, 0.7752], ["O", 0.484, 0.4128, 0.8175], ["N", 0.6451, 0.2927, 0.9611], ["N", 0.5264, 0.6651, 0.9725], ["O", 0.0702, 0.7453, 0.9646], ["O", 0.9689, 0.9697, 0.6249], ["N", 0.6978, 0.3762, 0.8427], ["B", 0.5079, 0.8375, 0.694], ["O", 0.3447, 0.4962, 0.7708], ["O", 0.718, 0.9775, 0.7681], ["O", 0.7999, 0.1684, 0.7273], ["O", 0.9737, 0.2843, 0.688], ["Al", 0.3413, 0.8358, 0.6425], ["O", 0.6507, 0.6966, 0.6645], ["Al", 0.9383, 0.4275, 0.6824], ["B", 0.9125, 0.5758, 0.6395], ["B", 0.2049, 0.8071, 0.796], ["O", 0.7616, 0.999, 0.8954], ["Al", 0.1564, 0.2726, 0.8905], ["O", 0.605, 0.305, 0.7043], ["B", 0.7111, 0.8609, 0.8941], ["Al", 0.124, 0.796, 0.8916], ["B", 0.7761, 0.3351, 0.8567], ["O", 0.0442, 0.9923, 0.9617], ["B", 0.7144, 0.5108, 0.8531], ["O", 0.7054, 0.1872, 0.9215], ["O", 0.9935, 0.8643, 0.6755], ["B", 0.3764, 0.0471, 0.8659], ["B", 0.2263, 0.2288, 0.64], ["Al", 0.3501, 0.3902, 0.7431], ["O", 0.2269, 0.3797, 0.8223], ["O", 0.2882, 0.9587, 0.7941], ["O", 0.003, 0.8076, 0.9126], ["O", 0.2223, 0.3522, 0.6276], ["O", 0.9484, 0.8749, 0.7296], ["Al", 0.0238, 0.3522, 0.9436], ["O", 0.0274, 0.1079, 0.7168], ["O", 0.5124, 0.5711, 0.6244], ["B", 0.6101, 0.227, 0.6841], ["O", 0.0418, 0.4977, 0.9202], ["O", 0.1501, 0.0978, 0.8124], ["Al", 0.8328, 0.1751, 0.8974], ["O", 0.5394, 0.2146, 0.7938], ["O", 0.4834, 0.0348, 0.8777], ["Al", 0.5609, 0.608, 0.6952], ["O", 0.7769, 0.1093, 0.6258], ["B", 0.5598, 0.7239, 0.8557], ["Al", 0.0621, 0.2933, 0.7192], ["Al", 0.1294, 0.6413, 0.9445], ["O", 0.4476, 0.9799, 0.9383], ["Al", 0.1741, 0.0456, 0.8488], ["Al", 0.8198, 0.9815, 0.6367], ["Al", 0.5153, 0.2803, 0.8271], ["O", 0.1217, 0.283, 0.9631], ["O", 0.2109, 0.1938, 0.9145], ["O", 0.1661, 0.9469, 0.7502], ["Al", 0.8269, 0.8109, 0.8401], ["O", 0.4937, 0.9735, 0.6245], ["O", 0.2397, 0.395, 0.7177], ["Al", 0.0818, 0.5791, 0.7266], ["O", 0.7341, 0.614, 0.7066], ["Al", 0.6443, 0.4488, 0.7246], ["Al", 0.17, 0.1634, 0.9482], ["Al", 0.5235, 0.1031, 0.9105], ["Al", 0.6315, 0.6557, 0.9431], ["O", 0.3017, 0.1848, 0.626], ["Al", 0.0242, 0.8428, 0.639], ["O", 0.6798, 0.8192, 0.6232], ["O", 0.0368, 0.3973, 0.7447], ["N", 0.1872, 0.8461, 0.6303], ["O", 0.7504, 0.2522, 0.674], ["O", 0.354, 0.3934, 0.8796], ["B", 0.3444, 0.8465, 0.9381], ["O", 0.2579, 0.727, 0.7877], ["B", 0.0596, 0.8503, 0.7359], ["O", 0.8074, 0.6341, 0.8393], ["O", 0.4085, 0.818, 0.6752], ["O", 0.5512, 0.9498, 0.8037], ["N", 0.8622, 0.3142, 0.8725], ["B", 0.9886, 0.01, 0.7385], ["O", 0.8027, 0.7059, 0.9614], ["O", 0.9986, 0.2446, 0.9133], ["Al", 0.7994, 0.1311, 0.6904], ["O", 0.6415, 0.5102, 0.8754], ["O", 0.0869, 0.499, 0.9685], ["B", 0.5897, 0.8877, 0.7841], ["N", 0.8787, 0.6716, 0.6267], ["O", 0.1245, 0.5488, 0.6915], ["O", 0.9117, 0.5716, 0.6695], ["N", 0.0575, 0.647, 0.868], ["O", 0.3139, 0.7506, 0.9601], ["O", 0.5045, 0.0269, 0.7512], ["O", 0.6275, 0.4023, 0.7596], ["O", 0.3005, 0.2492, 0.7682], ["O", 0.3403, 0.2128, 0.9635], ["Al", 0.3432, 0.5269, 0.6403], ["O", 0.0063, 0.8754, 0.8484], ["B", 0.6194, 0.6917, 0.6379], ["Al", 0.347, 0.3836, 0.797], ["O", 0.8015, 0.8643, 0.8087], ["O", 0.1565, 0.4305, 0.8742], ["Al", 0.0179, 0.0373, 0.6813], ["O", 0.4958, 0.4711, 0.7213], ["O", 0.8459, 0.2474, 0.9619], ["O", 0.6237, 0.9664, 0.7019], ["O", 0.154, 0.172, 0.6636], ["O", 0.2619, 0.6474, 0.7348], ["Al", 0.1999, 0.0624, 0.7796], ["Al", 0.3049, 0.4725, 0.8537], ["O", 0.4916, 0.2451, 0.9107], ["O", 0.6458, 0.2877, 0.623], ["O", 0.4343, 0.6482, 0.8478], ["O", 0.9999, 0.0489, 0.7651], ["Al", 0.4705, 0.0303, 0.7865], ["O", 0.6754, 0.7767, 0.9168], ["O", 0.8868, 0.4616, 0.7184], ["Al", 0.6439, 0.0203, 0.7391], ["Al", 0.6223, 0.141, 0.6398], ["Al", 0.0003, 0.7108, 0.8394], ["O", 0.8514, 0.0182, 0.6724], ["O", 0.5163, 0.7626, 0.7724], ["O", 0.3789, 0.5312, 0.675]]}, "definitions": "The barrier for holes is the channel's valence edge less the insulator's, and that for electrons is the insulator's conduction edge less the channel's. By our own rule, the glass's valence edge passes over one filled level for every 20 anions, which in oxides usually puts it 0.2 to 0.7 eV under the highest, and with nitrogen can put it further. Its conduction edge passes over up to as many empty levels that are spread over fewer than ten atoms.", "run_times": ["r²SCAN and HSE06 on the channel's crystal (4 atoms): 11 s on 16 vCPUs (Intel Xeon).", "melt, quench and vibrations of the glass with PET-MAD, 6 runs (129 atoms): 2,394 to 2,671 s each on 4 vCPUs (AMD EPYC).", "r²SCAN relaxation of the glass in the DFT code, 6 runs (129 atoms): 239 to 489 s each on 16 vCPUs (Intel Xeon).", "levels of the glass in the DFT code, once with HSE06 and twice with dielectric-dependent PBE0, 6 runs (129 atoms): 213 to 372 s each on 16 vCPUs (Intel Xeon).", "melt and quench of the insulator on the channel with PET-MAD, 10 runs (315 atoms): 773 to 2,703 s each on 16 vCPUs (AMD EPYC, Intel Xeon).", "r²SCAN relaxation of the stack in the DFT code, 10 runs (405 atoms): 386 to 675 s each on 16 vCPUs (AMD EPYC, Intel Xeon)."]}